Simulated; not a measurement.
{"material": "amorphous Hf₃₆Ta₃₃Si₃₁ oxide", "nominal_atomic_percent": {"Hf": 11.37, "O": 68.4, "Si": 9.79, "Ta": 10.43}, "how_its_cells_were_made": "The learned potential PET-MAD-S 1.6 cooled 6 melts of about 99 atoms (starting temperature 4400 to 4500 K) at 96 to 99 K/ps, with its pressure corrected to DFT's, to 45% of their starting temperature, and then to 300 K in a few ps. VASP, in r²SCAN+rVV10 without spin, then relaxed each glass's atoms and volume at 0 K. Springs kept the hot anions from pairing. So fast a quench leaves more disorder than a real glass has, and the composition may really crystallise or unmix.", "cell": "Number 5 of 6. One cell's values scatter about the glass's.", "atoms_in_the_cell": {"Hf": 11, "O": 70, "Si": 9, "Ta": 12}, "structure": {"method": "A learned potential's quench, last relaxed in r²SCAN+rVV10 by our DFT code.", "cubic_cell_side_angstrom": 10.982, "positions_angstrom": {"Hf": [[2.95, 9.33, 2.2], [10.69, 2.12, 4.2], [7.97, 4.06, 9.76], [10.17, 10.41, 1.66], [2.17, 1.14, 6.98], [10.86, 6.39, 8.86], [1.38, 9.34, 9.62], [6.12, 9.46, 3.63], [0.55, 9.85, 4.47], [6.1, 1.63, 4.17], [9.07, 8.61, 7.57]], "O": [[1.0, 10.07, 2.51], [10.22, 6.36, 2.34], [7.81, 5.47, 3.3], [3.34, 10.61, 6.63], [3.41, 4.79, 3.42], [1.29, 0.15, 8.52], [0.95, 0.78, 5.33], [1.11, 7.34, 10.34], [5.73, 5.67, 5.5], [10.2, 3.63, 2.65], [4.83, 4.79, 1.11], [8.7, 0.73, 1.17], [8.0, 9.96, 8.44], [3.06, 2.86, 1.58], [10.95, 8.53, 8.4], [9.65, 4.54, 8.5], [9.13, 1.63, 5.82], [10.58, 2.87, 10.89], [5.04, 8.84, 5.24], [1.28, 4.84, 1.14], [8.35, 4.59, 5.95], [6.88, 10.38, 10.8], [3.33, 4.16, 9.8], [9.62, 9.92, 6.02], [0.82, 5.71, 4.74], [10.9, 10.81, 10.65], [10.29, 6.59, 6.93], [1.42, 3.1, 3.55], [7.6, 3.06, 7.95], [7.88, 7.05, 1.04], [0.7, 8.17, 5.43], [9.98, 8.39, 0.7], [4.82, 4.6, 7.82], [0.22, 1.39, 2.18], [6.85, 5.61, 9.82], [2.52, 3.05, 6.08], [7.94, 2.49, 3.61], [5.96, 3.3, 9.73], [2.96, 8.68, 8.72], [10.03, 8.91, 3.27], [1.47, 5.37, 8.29], [5.86, 2.33, 6.06], [1.32, 2.68, 8.34], [1.93, 7.53, 2.01], [3.14, 5.41, 6.23], [7.33, 10.89, 4.87], [9.81, 0.26, 3.87], [4.77, 0.18, 4.5], [5.55, 9.06, 9.04], [6.31, 0.35, 2.42], [9.82, 1.85, 8.39], [1.76, 1.86, 10.85], [3.79, 2.13, 8.0], [4.88, 1.14, 10.81], [9.42, 6.86, 4.63], [10.85, 3.46, 5.8], [6.11, 0.61, 8.44], [4.72, 7.21, 7.4], [9.97, 5.94, 10.75], [7.25, 7.78, 3.97], [2.66, 9.57, 4.32], [7.9, 3.68, 0.73], [4.82, 8.78, 2.37], [7.9, 9.47, 2.12], [8.8, 7.51, 9.31], [4.41, 6.79, 9.91], [7.71, 7.39, 6.68], [2.65, 10.06, 0.2], [3.53, 0.3, 2.31], [5.29, 3.04, 3.05]], "Si": [[7.36, 10.83, 1.29], [8.99, 7.29, 10.89], [4.4, 7.98, 8.79], [4.66, 5.8, 6.68], [6.62, 10.25, 9.22], [8.86, 0.13, 5.24], [4.16, 3.87, 2.28], [10.84, 6.82, 5.43], [3.93, 9.99, 5.28]], "Ta": [[3.35, 0.93, 0.61], [0.95, 2.93, 1.36], [2.7, 4.01, 8.03], [5.7, 2.34, 7.94], [5.02, 5.01, 10.22], [9.38, 3.32, 7.01], [8.78, 7.6, 2.73], [7.56, 6.19, 5.29], [0.16, 1.49, 9.63], [2.13, 4.39, 4.75], [8.37, 3.88, 2.5], [0.65, 6.59, 1.11]]}}, "density": {"method": "The volume that VASP's r²SCAN+rVV10 gave after the learned potential's quench.", "known_error": "It was 4% from the measured density (root mean square) in 45 oxide glasses and dense films.", "g_per_cm3": 6.91}, "thermal_conductivity": {"method": "Calculated by the harmonic theory of Allen and Feldman, in r²SCAN+rVV10 without spin, by our plane-wave PAW DFT code. That relaxed the cell's atoms again at its volume, to 0.003 eV/Å, and found its force constants by perturbation theory, at 500 eV and Γ. They were interpolated to 4×4×4 wavevectors, with the long-ranged forces of the Born charges. A mode's diffusivity sums its couplings to the others by the heat flux, and we gave that sum's delta function a Gaussian's standard deviation of 1.2 meV, which is four spacings of the lower half of the modes. The modes have Bose–Einstein statistics, and the structure is frozen at every temperature. Anharmonicity, the long free paths of sound waves, any electrons' heat and a film's interfaces are left out.", "known_error": "It usually reads low, and it failed its check on films. For about 55 bulk oxide glasses at room temperature, it gave a median 0.8 of the measured value, and 0.65 to 1.1 for eight in ten. About a quarter of those were measured as diffusivities, which we multiplied by our own heat capacities. For 19 oxide and nitride films the median was 0.8 too, but that range was 0.5 to 1.6, and it predicted the changes between one laboratory's films no better than assuming none. In–Zn and In–Ga–Zn oxides read 0.45 to 0.75, and no oxide of Hf or Zr could be checked. Other temperatures are nearly unchecked, and the cold values can be much lower still, as Si₃N₄'s was at 100 K.", "at_300_k_w_per_m_k": 0.652, "along_x_y_and_z_at_300_k_w_per_m_k": [0.653, 0.642, 0.662], "by_temperature_w_per_m_k": {"100 K": 0.338, "150 K": 0.455, "200 K": 0.54, "250 K": 0.604, "300 K": 0.652, "400 K": 0.718, "500 K": 0.758, "600 K": 0.784}}, "dielectric_response": {"method": "Perturbation theory in r²SCAN+rVV10 by our DFT code, on a shifted 2×2×2 mesh, with the ions' part from the harmonic modes at Γ. One soft mode can dominate that part in a cell.", "known_error": "These weren't themselves checked against measurements. In 356 oxide cells both constants were a median 2% above those of a method in VASP, whose static constant erred by about 25% against measured oxides. That one was 1.6 to 1.8 times too high for five of nine films with much La or Zr, and only 0.4 to 0.6 of the four highest measured constants, those of Nb₂O₅, SrTa₂O₆, LaLuO₃ and a bismuth borate.", "electronic_dielectric_constant": 3.75, "static_dielectric_constant": 13.6, "mean_born_charges_e": {"Hf": 4.97, "O": -2.23, "Si": 3.73, "Ta": 5.68}}, "run_times": ["r²SCAN+rVV10 relaxation, perturbation theory with a field and Allen–Feldman sums in our DFT code (102 atoms): 609 s on 16 vCPUs (AMD EPYC)."]}